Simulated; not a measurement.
{"formula": "In3ZrF7", "space_group": "P1", "property": "band gap", "method": {"name": "HSE06, without phonons or spin–orbit coupling, but for the values that name the coupling", "program": "dft", "known_error": "In our tests on 31 oxides and halides of Zn, Cd, Ga, In, Ge, Sn or Sb, HSE06's gap was nearly always narrower than the measured one, by 0.55 eV on average."}, "notes": ["HSE06's band edges were sought on its k-mesh, at points where the ground state's bands lie at or near their edges, and where its own levels pointed to a narrower gap. So a place that symmetry doesn't fix is usually taken from those bands, and is only rough.", "Coordinates of k are in the reciprocal axes of the conventional cell."], "caution": "The crystal's structure or ground state is in some doubt; see the notes after the results.", "structure": {"cell": {"a": 5.223, "b": 6.39, "c": 6.407, "alpha": 105.53, "beta": 108.59, "gamma": 93.67}, "sites": [["In", "1a", 0, 0, 0], ["In", "1a", 0.2356, 0.77, 0.447], ["In", "1a", 0.7243, 0.1811, 0.4178], ["Zr", "1a", 0.4773, 0.4727, 0.8978], ["F", "1a", 0.1809, 0.3808, 0.5752], ["F", "1a", 0.201, 0.3627, 0.0189], ["F", "1a", 0.3697, 0.7727, -0.0757], ["F", "1a", 0.5876, 0.1721, 0.822], ["F", "1a", 0.7428, 0.5587, 0.7539], ["F", "1a", 0.7596, 0.5726, 0.2164], ["F", "1a", 0.9773, 0.972, 0.6392]], "relaxed_in": "r²SCAN+rVV10", "starting_structure": "a calculated one from the Alexandria database"}, "values": {"band_gap_eV": 2.74, "gap_type": "indirect", "valence_top_at": "Γ", "conduction_bottom_at": "near k = (−0.27, 0.28, 0.44)", "least_direct_gap_eV": 3.26, "least_direct_gap_at": "near k = (−0.25, 0.28, 0.29)", "band_gap_with_spin_orbit_eV": 2.72}, "ground_state": {"method": "r²SCAN+rVV10", "program": "dft", "energy_above_hull_meV_per_atom": 60, "band_gap_eV": 2.3, "magnetic_order": "none"}, "notes_on_the_results": {"notes": ["The gap with spin–orbit coupling is HSE06's, less the 0.02 eV that the coupling takes from the gap in r²SCAN on this structure.", "The remaining notes are on the crystal's structure and ground state.", "The crystal's relaxation moved far from the starting structure."]}, "run_times": {"this_property": ["HSE06 single point with band energies (11 atoms, 60 k-points, bands at 7 k-points): 40 s on 16 vCPUs (AMD EPYC).", "r²SCAN single point (11 atoms, 60 k-points): 17 s on 4 vCPUs (AMD EPYC).", "r²SCAN single point (11 atoms, 210 k-points): 12 s on 16 vCPUs (AMD EPYC).", "r²SCAN single point with band energies (11 atoms, 60 k-points, bands at 179 k-points): 14 s on 16 vCPUs (AMD EPYC).", "r²SCAN single point with band energies, 2 runs (11 atoms, 60 k-points): 16 s (bands at 15 k-points) and 17 s (bands at 37 k-points) on 4 vCPUs (AMD EPYC).", "r²SCAN+SOC single point with band energies (11 atoms, 60 k-points, with a search for the band edges over many further k-points): 31 s on 16 vCPUs (AMD EPYC).", "Together these used 29 vCPU-minutes.", "Of these, the runs added for a study of the band edges with spin–orbit coupling (methods run: r²SCAN, r²SCAN+SOC) used 19 vCPU-minutes.", "A calculation may also rest on runs that weren't added for it."]}}